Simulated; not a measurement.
{"formula": "CoRh2S4", "space_group": "Fd-3m", "property": "vacancy", "of": {"defect": "Rh vacancy", "ends_as": "Co on Rh's site beside a vacancy of Co", "charge": 0}, "method": {"name": "r²SCAN supercell, relaxed in a fixed cell", "program": "dft", "known_error": "In 25 pure metals the vacancy's energy was 0.3 eV from the measured one on average and up to 1.1 eV off, and five vacancies other than O's in compounds with a gap were 0.2 to 1.1 eV too low; no alloy or metallic compound was checked, and of magnetic compounds only two oxides, whose O vacancies were 0.3 and 0.9 eV too high."}, "notes": ["It is in an antiferromagnetic supercell of 84 atoms that repeats every 12.0 Å.", "In the compound the chemical potential of Rh is at most its element's, and wherever it is lower, the vacancy costs less by as much.", "This functional tends to spread holes that may really be localised, with a distortion and a deep level, and no starting structure was made to localise a single one.", "Only the neutral defect was calculated, though in a crystal with a gap a charged one may cost less.", "The remaining notes are on the crystal's structure and ground state.", "r²SCAN's large moments can open a gap in a chalcogenide or pnictide of Fe, Co or Ni that is really a metal, as FeSe is, though a real gap may also be over twice as wide.", "r²SCAN can choose the wrong magnetic order, or give one to a crystal that really has none."], "caution": "Some of these results are doubtful; see the notes after them.", "structure": {"origin_choice": 2, "cell": {"a": 9.822}, "sites": [["Co", "8a", 0.125, 0.125, 0.125], ["Rh", "16d", 0.5, 0.5, 0.5], ["S", "32e", 0.2589, 0.2589, 0.2589]], "relaxed_in": "r²SCAN", "starting_structure": "a calculated one from the Materials Project"}, "values": {"formation_energy_with_its_atom_put_in_its_element_eV": 2.15, "the_same_with_no_atom_moved_eV": 3.7, "element_as": "fcc Rh (space group Fm-3m)", "change_of_net_moment_muB": null}, "ground_state": {"method": "r²SCAN", "program": "dft", "energy_above_hull_meV_per_atom": 0, "magnetic_order": "antiferromagnetic"}, "notes_on_the_results": {"notes": ["Relaxing moves the nearest atoms: 6 S by 0.08 Å inwards on average. One Co atom moves into the empty site and leaves its own, so the defect is an antisite beside a vacancy of Co. The distances that shorten by 0.4 Å or more, to under 3.6 Å, are 2 Co–S from 5.25 to 2.28 Å, 2 Co–S from 4.10 to 2.30 Å, 1 Co–S from 6.26 to 2.31 Å, 3 Co–Rh from 4.07 to 3.43 Å and 3 Co–Rh from 6.38 to 3.44 Å.", "It has a net moment of 1.93 μB. This cell's electrons don't divide between the spins in whole numbers, as a lone defect's would, so its moment is unsure. The crystal's gap in r²SCAN is 0.47 eV, and the vacancy leaves 2.0 holes in the valence band or near it. Electrons or holes crowd the band of so small a cell, and an estimate of that, 0.15 eV, has been taken off the energy. Even so, the vacancy's energy can lie 0.5 eV from a lone one's.", "A learned potential (PET-OMat) gave DFT its first guess, and found no other low minimum by pushing the atoms around this vacancy. Three further starting structures for DFT had a new bond between two of the vacancy's anions, or one anion moved into the empty site. Those gave no clearly lower form. The potential also relaxed nearby atoms of other elements into the empty site. Only its lowest result was a further starting structure for DFT, with one Co moved in from 4.1 Å away. That led to the lowest form. No run began with a new bond between the anions around the site that the Co left, which might lower the form with the moved Co. A form with the site still empty could persist behind a barrier, which wasn't calculated. Such a search can miss a still lower form. Also relaxed: the same site from its first guess, 1.11 eV higher (its largest move is Rh's 0.10 Å); the same site from a starting structure with an anion in the empty site, 3.14 eV higher (its largest move is S's 1.99 Å and its shortest new contact is S–S at 2.34 Å). Part of that comparison is only on the relaxation's coarser k-points."]}, "run_times": {"this_property": ["The learned potential PET-OMat, relaxations of a supercell with a vacancy (83 atoms, 1 defect position): 36 s on 16 vCPUs (Intel Xeon).", "r²SCAN relaxation in a fixed cell (83 atoms, 8 k-points, spin-polarised, 5 steps): 7 s on one H100 GPU.", "r²SCAN relaxation in a fixed cell, 3 runs (83 atoms, 8 k-points, spin-polarised, 8 steps): 2.1 to 2.5 min each on 16 vCPUs (AMD EPYC), summing to 6.8 min.", "r²SCAN single point, 3 runs (83 atoms, spin-polarised): from 38 s (8 k-points) to 2.0 min (3×3×3 k-mesh) on 16 vCPUs, summing to 3.5 min.", "r²SCAN single point, 3 runs (spin-polarised): from 42 s (14 atoms, 48 k-points) to 1.9 min (14 atoms, 162 k-points) on 4 vCPUs, summing to 4.3 min.", "r²SCAN single point (83 atoms, 8 k-points, spin-polarised): 5 s on one H100 GPU.", "r²SCAN relaxation in a fixed cell, 2 runs (8 k-points, spin-polarised, 4 steps): 2.5 min (84 atoms) and 3.3 min (83 atoms) on 16 vCPUs (Intel Xeon).", "r²SCAN single point, 3 runs (83 atoms, 8 k-points, spin-polarised): 4.5 to 19 min each on 4 vCPUs (Intel Xeon), summing to 42 min.", "r²SCAN single point (83 atoms, 3×3×3 k-mesh, spin-polarised): 16 min on 16 vCPUs (Intel Xeon).", "Together these used 12 vCPU-hours and 12 s of an H100.", "Its runs, timed or not, include those on the perfect crystal, but not any shared ones behind its element's energy.", "Besides those, the learned potential PET-OMat, relaxations with an atom of another element moved into the empty site: 19 min on 16 vCPUs (AMD EPYC), for 64 vacancies at once."]}}